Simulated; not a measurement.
{"formula": "Ca2Fe2O5", "space_group": "Pnma", "property": "refractive index and optical absorption", "method": {"name": "r²SCAN+U by independent particles, moved to HSE06's gap, without excitons, local fields, phonons or spin–orbit coupling", "program": "dft", "known_error": "We have no test on magnets, and in our tests on 54 other crystals with direct gaps over 1.2 eV, it missed the refractive index measured below the gap by 3% on average."}, "notes": ["In a magnet one shift for all transitions is crude, and those within an ion's own shell, which colour many such crystals, are missing.", "The onsets share the error of HSE06's gap. In our tests on 44 magnetic insulators of 3d metals, HSE06 missed the measured gap, mostly an edge of absorption, by 0.7 eV on average, and was usually too wide.", "Coordinates of k are in the reciprocal axes of the conventional cell.", "The remaining notes are on the crystal's structure and ground state.", "In our tests on oxides, the gap in r²SCAN with a U missed measured ones by 0.5 eV on average, and was about as often too wide as too narrow.", "r²SCAN+U can choose the wrong magnetic order, or give one to a crystal that really has none."], "structure": {"cell": {"a": 5.449, "b": 14.69, "c": 5.594}, "sites": [["Ca", "8d", 0.0282, 0.1083, 0.4785], ["Fe", "4a", 0, 0, 0], ["Fe", "4c", 0.054, 0.25, 0.9361], ["O", "4c", 0.4002, 0.25, 0.8723], ["O", "8d", 0.0299, 0.6406, 0.9229], ["O", "8d", 0.2285, 0.5179, 0.2714]], "relaxed_in": "r²SCAN+U (U = 2.5 eV on Fe)", "starting_structure": "a measured one from the Crystallography Open Database"}, "values": {"refractive_index_at_long_wavelengths": 2.03, "electronic_permittivity": 4.14, "refractive_index_at_589_nm": 2.11, "refractive_index_at_589_nm_by_polarisation": {"along a": 2.09, "along b": 2.13, "along c": 2.1}, "birefringence_at_long_wavelengths": 0.032, "birefringence_at_589_nm": 0.035, "abbe_number": 18, "onset_of_direct_absorption_at_1_per_μm_eV": 3.58, "onset_above_band_gap_eV": 0.32, "onset_of_direct_absorption_at_10_per_μm_eV": 4.4, "direct_absorption_at_589_nm_per_μm": 0, "efficiency_of_an_ideal_solar_cell_0.5_μm_thick_by_direct_absorption_percent": 1.1}, "ground_state": {"method": "r²SCAN+U", "program": "dft", "energy_above_hull_meV_per_atom": 0, "magnetic_order": "antiferromagnetic"}, "notes_on_the_results": {"notes": ["Every transition is moved up by 1.03 eV, which makes the least direct gap 3.35 eV, as in HSE06. The band gap in HSE06 is 3.26 eV, and without phonons nothing is absorbed between the two.", "The transition across r²SCAN+U's least direct gap, at the zone-boundary point k = (0, 0, 0.5), is forbidden or nearly so: its Kane energy 2|p|²/m is under 0.01 eV. The first transition at that point whose mean Kane energy is 1 eV or more lies 1.54 eV higher.", "Some polarisation reaches 1 per μm at 3.46 eV, and at 3.85 eV all of them do, a spread of 0.38 eV. By axis, it is first reached at 3.54 eV along a, 3.85 eV along b and 3.46 eV along c.", "Up to 10 eV, the mean ε₂, smoothed, has a peak of 7.0 at 5.3 eV."]}, "run_times": {"this_property": ["HSE06 single point with band energies (36 atoms, 18 k-points, bands at 6 k-points, spin-polarised): 87 s on 16 vCPUs (AMD EPYC).", "r²SCAN+U single point with independent-particle optics, 2 runs (36 atoms, 100 k-points, spin-polarised): 97 s (1 k-point for the optics, 130 empty bands) and 55 min (180 empty bands) on 16 vCPUs (AMD EPYC).", "Together these used 16 vCPU-hours."]}}